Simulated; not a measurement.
{"formula": "Ba4AgAu3", "space_group": "Pmm2", "property": "relaxed structure and formation energy", "method": {"name": "r²SCAN", "program": "dft", "known_error": "On alloys and other crystals with few anions or none in our tests, it missed measured formation enthalpies by 0.05 eV per atom and volumes by 1.5% on average. Its competing phases and elements may have used any of our builds. Put on one zero, their energies agreed within 0.13 meV per atom in nine of ten, but about one magnetic run in fifty ended in another state."}, "notes": ["A learned potential took the relaxation's first steps, and DFT finished it. No distortion of lower symmetry was looked for, except any that an order of spins or orbitals brings, so the crystal may be unstable against one.", "The values with spin–orbit coupling rest on a further run, with no atom moved. All the others leave it out.", "The hull is built from a list of measured and predicted phases of these elements, in the same method. Most of those were relaxed by a learned potential and then loosely by DFT, which in a few left the potential's cell as it was.", "In our tests the cohesive energies of 22 transition metals missed by 0.4 eV per atom on average, and a compound carries its elements' errors in proportion.", "The states at the Fermi level are averaged over about 0.1 eV.", "A label such as Ba1 counts that element's sites, in the structure's order.", "The formation energy is relative to bcc Ba, fcc Ag and fcc Au."], "structure": {"cell": {"a": 4.525, "b": 4.935, "c": 12.284}, "sites": [["Ba", "1a", 0, 0, 0], ["Ba", "1b", 0, 0.5, 0.2649], ["Ba", "1c", 0.5, 0, 0.4893], ["Ba", "1d", 0.5, 0.5, 0.7681], ["Ag", "1a", 0, 0, 0.6994], ["Au", "1b", 0, 0.5, 0.5565], ["Au", "1c", 0.5, 0, 0.2101], ["Au", "1d", 0.5, 0.5, 0.0514]], "relaxed_in": "r²SCAN", "before_relaxation": {"source": "a calculated one from the Alexandria database", "space_group": "Pmm2", "cell": {"a": 4.536, "b": 5.055, "c": 12.318}, "sites": [["Ba", "1a", 0, 0, 0], ["Ba", "1b", 0, 0.5, 0.2663], ["Ba", "1c", 0.5, 0, 0.4906], ["Ba", "1d", 0.5, 0.5, 0.7689], ["Ag", "1a", 0, 0, 0.7019], ["Au", "1b", 0, 0.5, 0.5575], ["Au", "1c", 0.5, 0, 0.2106], ["Au", "1d", 0.5, 0.5, 0.0522]]}}, "values": {"formation_energy_eV_per_atom": -0.656, "energy_above_hull_meV_per_atom": 3, "cohesive_energy_eV_per_atom": 3.32, "band_gap_eV": 0.0, "states_at_fermi_level_per_eV_per_atom": 0.74, "unenhanced_sommerfeld_coefficient_mJ_per_K2_per_mol_of_atoms": 1.74, "density_g_per_cm3": 7.56, "volume_Å3_per_atom": 34.29, "magnetic_order": "none", "formation_energy_with_spin_orbit_eV_per_atom": -0.65, "band_gap_with_spin_orbit_eV": 0.0, "states_at_fermi_level_with_spin_orbit_per_eV_per_atom": 0.73, "dimensions_of_bonding": 3, "is_polar": true, "nearest_neighbours_Å": {"Ag–Au": 3.03, "Au–Au": 3.14, "Ba–Au": 3.41}, "neighbours": {"Ba1": "6 Au (4 at 3.41 and 2 at 3.43 Å), 1 Ag at 3.69 Å and 8 Ba (2 at 4.08, 4 at 4.40 and 2 at 4.52 Å)", "Ba2": "7 Au (4 at 3.41, 2 at 3.46 and 1 at 3.58 Å) and 6 Ba (2 at 4.08 and 4 at 4.34 Å)", "Ba3": "5 Au (1 at 3.43 and 4 at 3.45 Å), 2 Ag at 3.43 Å and 6 Ba (2 at 4.22 and 4 at 4.34 Å)", "Ba4": "3 Au (2 at 3.45 and 1 at 3.48 Å), 4 Ag at 3.45 Å and 8 Ba (2 at 4.22, 4 at 4.40 and 2 at 4.52 Å)", "Ag": "2 Au at 3.03 Å (109° apart) and 7 Ba (2 at 3.43, 4 at 3.45 and 1 at 3.69 Å)", "Au1": "2 Ag at 3.03 Å (109° apart) and 7 Ba (6 at 3.45 and 1 at 3.58 Å)", "Au2 and Au3": "2 Au at 3.14 Å and 7 Ba at 3.41 to 3.48 Å"}, "lowest_mixture_of_other_formulas": [{"formula": "BaAu", "space_group": "Pnma", "share_of_atoms": 0.5, "formation_energy_eV_per_atom": -0.789, "structure_is_from": "the Materials Project"}, {"formula": "Ba2AgAu", "space_group": "Pmc2_1", "share_of_atoms": 0.5, "formation_energy_eV_per_atom": -0.529, "structure_is_from": "OQMD"}], "energy_above_that_mixture_meV_per_atom": 3}, "notes_on_the_results": {"notes": ["Another structure of this formula, one from OQMD in space group Pm, lies 4 meV per atom below the crystal, which counts as a tie, and has nearly the same volume.", "The relaxed crystal is itself among the listed phases, one from Alexandria.", "No lower state came from starting with parallel or opposed spins."]}, "run_times": {"relaxation_and_ground_state": ["The learned potential PET-MAD, first guess at the structure, which DFT may not use (8 atoms): 8 s on 4 vCPUs (AMD EPYC).", "r²SCAN single point, 12 runs (8 atoms): from 20 s (120 k-points, light settings) to 74 s (120 k-points, spin-polarised, light settings) on 4 vCPUs (Intel Xeon), summing to 8.4 min.", "r²SCAN relaxation (8 atoms, 128 k-points, 4 steps): 10 s on 16 vCPUs (AMD EPYC).", "r²SCAN single point with band energies (8 atoms, 168 k-points, bands at 177 k-points): 19 s on 16 vCPUs (AMD EPYC).", "r²SCAN single point with density of states (8 atoms, 72 k-points, 576-point k-mesh for the density of states): 42 s on 4 vCPUs (Intel Xeon).", "r²SCAN+SOC single point with density of states (8 atoms, 72 k-points, 576-point k-mesh for the density of states): 44 s on 16 vCPUs (AMD EPYC).", "Together these used 56 vCPU-minutes."]}}